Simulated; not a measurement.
{"formula": "MgHg2S3", "space_group": "Cmc2_1", "property": "electronic permittivity and Born charges", "method": {"name": "HSE06 perturbation theory, with the ions held, on the structure from r²SCAN+rVV10", "program": "dft", "known_error": "In our tests of HSE06 on 19 crystals without moments, the electronic permittivity was typically 2% from the measured one, and at worst 35% too low."}, "notes": ["The indices and the reflectance, at normal incidence, hold well below the gap and above the vibrations, and the polarisability is by Clausius and Mossotti's relation. A single permittivity is a mean over directions, and the single index and the reflectance follow from the mean electronic permittivity. The principal indices are listed lowest first, and the birefringence is their spread.", "Tensors have x along a and y in the plane of a and b, and a Born tensor is that of the atom at its site's listed position, with a row for each direction of the field. An element's sites are numbered in the structure's order.", "The structure's stability wasn't tested in HSE06.", "The values leave out spin–orbit coupling.", "The remaining notes are on the crystal's structure and ground state.", "Without spin–orbit coupling, a narrow gap in r²SCAN+rVV10 of a compound of Sb, Te, Hg or Tl can be too wide as well as too narrow."], "caution": "Some of these results are doubtful; see the notes after them.", "values": {"electronic_permittivity": 5.78, "refractive_index": 2.4, "principal_refractive_indices": [2.392, 2.399, 2.421], "birefringence": 0.029, "reflectance_below_the_gap": 0.17, "electronic_polarisability_Å3_per_formula_unit": 21.6, "electronic_permittivity_tensor": [[5.72, 0, 0], [0, 5.76, 0], [0, 0, 5.86]], "born_charges_e": [{"site": "Mg", "mean": 1.95, "tensor": [[1.95, 0, 0], [0, 1.97, 0.23], [0, -0.27, 1.93]]}, {"site": "Hg", "mean": 2.52, "tensor": [[2.48, 0.26, 0.2], [-0.26, 2.47, 0.1], [-0.24, -0.13, 2.63]]}, {"site": "S1", "mean": -2.3, "tensor": [[-2.42, 0, 0], [0, -2.26, -0.16], [0, -0.04, -2.22]]}, {"site": "S2", "mean": -2.35, "tensor": [[-2.25, -0.01, -0.08], [0.13, -2.32, -0.05], [-0.03, -0.06, -2.48]]}]}, "structure": {"cell": {"a": 12.297, "b": 7.113, "c": 6.719}, "sites": [["Mg", "4a", 0, 0.1656, 0], ["Hg", "8b", 0.1652, 0.3282, 0.4989], ["S", "4a", 0, 0.1514, 0.3625], ["S", "8b", 0.1608, 0.3306, 0.8799]], "relaxed_in": "r²SCAN+rVV10", "starting_structure": "a calculated one from the Alexandria database"}, "ground_state": {"method": "r²SCAN+rVV10", "program": "dft", "energy_above_hull_meV_per_atom": 53, "magnetic_order": "none"}, "notes_on_the_results": {"notes": ["Where the gap without exact exchange is narrow or closed, as it is here, HSE06's electronic permittivity can be far off."]}, "run_times": {"this_property": ["HSE06 single point (12 atoms, 36 k-points): 35 s on 16 vCPUs (AMD EPYC).", "HSE06 DFPT permittivity and Born charges with their ground state (12 atoms, 36 k-points, 8×8×8 k-mesh for the field's response in a reduced basis, 2×2×2 k-mesh for the exact exchange in that response): 21 min on 32 vCPUs (AMD EPYC).", "Together these used 11 vCPU-hours."]}}